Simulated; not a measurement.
{"title": "PH₂C(CH₃)₃(g) → PH₂* + C(CH₃)₃*, at neighbouring atoms of two dimers in one row (bare Si and bare Si) on otherwise H-covered Si(001)-2×1", "sort": "dissociative adsorption", "process": "epitaxy on Si from the vapour, or its doping, pretreatment or contamination", "equation": "PH₂C(CH₃)₃(g) → PH₂* + C(CH₃)₃*", "surface": "H-covered Si(001)-2×1: rows of dimers, eight to a cell. Each dangling bond bears H, except at the reacting site. The site is neighbouring atoms of two dimers in one row (Si and Si), which are bare. What it costs to uncover a site isn't counted. In the equation, * marks a group on the surface.", "molecules": ["tert-butylphosphine"], "series": [{"series": "dissociative adsorption, as the reaction changes (crystal: Si; face: (001)-2×1; cover of the other sites: H; at neighbouring atoms of two dimers in one row (bare Si and bare Si))", "what_changes": "the reaction", "here": "PH₂C(CH₃)₃(g) → PH₂* + C(CH₃)₃*"}, {"series": "dissociative adsorption, as the site changes (reaction: PH₂C(CH₃)₃(g) → PH₂* + C(CH₃)₃*; crystal: Si; face: (001)-2×1; cover of the other sites: H)", "what_changes": "the site", "here": "at neighbouring atoms of two dimers in one row (bare Si and bare Si)"}], "method": {"slab": "The slab has 7 atomic layers, and was built at the bulk's r²SCAN+rVV10 lattice constants. Its lowest two layers are held, as is the underside's ending of H. The top's reconstruction and cover were chosen, and weren't tested against others. For this record DFT relaxed all but the 64 held atoms of the slab's 158 (Si₁₁₂H₄₆), in a periodic cell of 15.37 by 15.37 Å at 90° (2.36 nm²) that is 27.5 Å high.", "dft": "Plane-wave PAW DFT in our DFT code, with a cutoff of 510 eV (around which the plane waves fade out), the single k-point (0.25, 0.25), Gaussian smearing of 0.02 eV and a dipole correction. Each gas is one molecule in a box, at the same cutoff. Structures were converged on r²SCAN+rVV10's own forces, to 0.03 eV/Å unless a doubt says otherwise, by our optimiser, in which a learned potential only chooses the next point. Each energy is then a single point with a search for lower electronic states, magnetic ones included. The values in HSE06-D3(BJ), rev-vdW-DF2, RPBE and ωB97M-V are such single points on r²SCAN+rVV10's structures, and not those methods' own minima or saddles. RPBE has no dispersion term, so can put a state that dispersion binds, as it does a large adsorbed molecule, far too high.", "search": "Paths were searched with the potential PET-MAD (PET-MAD-S 1.6, learned from r²SCAN without spin), with D3(BJ) added. From 2 choices of reacting atoms it relaxed 290 poses with the bonds half made, tried to climb from 11 of them to saddles, and drove the bonds from 78 other starts, and found 9 paths, repeats included. 3 of the lowest paths were then tried in DFT. A path, or another reaction altogether, may exist."}, "known_errors": ["This sort of step missed our check against measurements. Against 3 measured activation energies of hydrides' and HCl's sticking on Si(001) and Ge(001), with zero-point terms added and the lowest of our mechanisms for each, r²SCAN+rVV10 was off by 0.33 eV on average (98% of their mean size), and too low in each. On the same structures the error was 0.26 eV (77%) in HSE06-D3(BJ), 0.21 eV (62%) in rev-vdW-DF2, 0.19 eV (57%) in RPBE. An apparent activation energy of sticking is only a rough measure of the saddle's energy from the gas.", "In 94 random steps of this kind, a second search with two to four times the tries found a path more than 0.1 eV lower, or one with no barrier, in 6, where barriers averaged 1.0 eV. Six slower ones hadn't ended, and neither search can find a mechanism that wasn't among its routes.", "On our structures, mostly of non-metals, VASP's single points repeated 133 of r²SCAN+rVV10's barriers to 0.008 eV on average (1% of their mean size), and 159 reaction energies to 0.012 eV (1%). A finer k-mesh moved such values by under 0.01 eV on average (under 1%), and by 0.17 eV at most.", "Energies are electronic ones, extrapolated to no smearing, with no zero-point, thermal or entropy terms and no spin–orbit coupling. They hold for this slab and coverage, and the slab's size wasn't varied for this case."], "reacting_bonds": {"where_the_product's_search_began": "PH₂ goes to a surface Si atom and C(CH₃)₃ to the other", "bonds_to_form": ["P159–Si15", "C160–Si11"], "bonds_to_break": ["P159–C160"]}, "outcome": "No path for this step was found, so the barrier is unknown. One search ended thus: “It reacted in another way first.” The product is the lowest that a separate search with the potential found, relaxed by DFT.", "values": [{"quantity": "barrier", "definition": "No path was found.", "eV": null}, {"quantity": "adsorption energy", "definition": "The energy of the adsorbed complex less that of the reactants apart. It's negative where the gas binds, before it reacts. Only places near the reacting sites were searched.", "eV": {"r²SCAN+rVV10": -1.57, "HSE06-D3(BJ)": -1.78, "rev-vdW-DF2": -1.61, "RPBE": -0.66, "ωB97M-V": -1.87}, "agreement": "The slab's 4 methods with dispersion agree on the sign, and span 0.30 eV, or 19% of r²SCAN+rVV10's value. RPBE, without dispersion, has the same sign as r²SCAN+rVV10."}, {"quantity": "reaction energy", "definition": "The energy of the surface after the step less that of the reactants apart. It's negative where the step releases energy.", "eV": {"r²SCAN+rVV10": -2.77, "HSE06-D3(BJ)": -2.97, "rev-vdW-DF2": -2.74, "RPBE": -1.67, "ωB97M-V": -3.23}, "agreement": "The slab's 4 methods with dispersion agree on the sign, and span 0.49 eV, or 18% of r²SCAN+rVV10's value. RPBE, without dispersion, has the same sign as r²SCAN+rVV10."}], "states": {"about": "All of these are r²SCAN+rVV10's, unless a key names another method. An atom's number is its place in the cell, and a bonded neighbour is any atom within about 1.3 times the sum of the covalent radii, which at a saddle can be a mere contact. Energies count from the surface before the step, with any arriving gas far away. Stiff vibrations are the harmonic ones above 1300 cm⁻¹, of the atoms around the reacting bonds alone. Bader's charges are left out where their basins were doubtful, and on a slab with covalent bonds between like atoms, where their signs can mislead. Löwdin's are on another scale, and are too positive by the electrons that their orbitals miss, as their mean shows. Atoms' moments are Hirshfeld's. A slab's gap and edges are those of the whole thin slab at its k-points, surface states and underside included, so they aren't the material's own. Those points omit Γ, so they can overstate even the slab's gap, and serve only to compare states. Where a molecule has no bound empty level, its LUMO is a state of its box. The dipole is the whole cell's, and is positive where its positive end is on top.", "in_order": [{"state": "the surface before the step", "is": "a minimum", "bonded_neighbours_Å": {"Si11": "Si27 2.34, Si23 2.34, Si12 2.40", "Si15": "Si31 2.34, Si27 2.34, Si16 2.40"}, "loewdin_charges_e": {"Si11": 0.03, "Si15": 0.02, "mean of all atoms": 0.04}, "moments_muB": {"cell": 0.0, "Si15": -0.57, "Si11": 0.57}, "gap_eV": {"r²SCAN+rVV10": 1.24, "HSE06-D3(BJ)": 1.55}, "band_edges_from_the_vacuum_eV": {"r²SCAN+rVV10": {"highest_filled": -5.13, "lowest_empty": -3.89}, "HSE06-D3(BJ)": {"highest_filled": -5.3, "lowest_empty": -3.74}}, "dipole_e_Å": 0.19}, {"state": "the arriving gas", "is": "a molecule of PC₄H₁₁", "lengths_Å": {"P159–C160": 1.88}, "stiff_vibrations_per_cm": [2367, 2375], "bonded_neighbours_Å": {"P159": "H174 1.42, H173 1.42, C160 1.88", "C160": "C165 1.53, C169 1.53, C161 1.53, P159 1.88"}, "loewdin_charges_e": {"P159": 0.2, "C160": -0.04, "mean of all atoms": 0.03}, "homo_lumo_gap_eV": {"r²SCAN+rVV10": 5.8, "HSE06-D3(BJ)": 6.06}}, {"state": "the adsorbed complex", "is": "a minimum off the path, the lowest that was found with the gas whole, which may lie at another site", "energy_eV": -1.57, "lengths_Å": {"P159–C160": 1.84, "P159–Si11": 2.28, "P159–Si12": 3.42}, "stiff_vibrations_per_cm": [2434, 2452], "bonded_neighbours_Å": {"Si11": "P159 2.28, Si23 2.35, Si27 2.36, Si12 2.41", "Si12": "H155 1.50, Si28 2.34, Si24 2.35, Si11 2.41", "P159": "H173 1.41, H174 1.41, C160 1.84, Si11 2.28", "C160": "C161 1.53, C169 1.53, C165 1.53, P159 1.84"}, "loewdin_charges_e": {"Si11": 0.07, "Si12": 0.14, "P159": 0.62, "C160": -0.05, "mean of all atoms": 0.04}, "gap_eV": {"r²SCAN+rVV10": 1.41, "HSE06-D3(BJ)": 1.81}, "dipole_e_Å": 0.99, "other_bonds_since_the_reactants": "Si11–P159 formed"}, {"state": "the surface after the step", "is": "a minimum", "energy_eV": -2.77, "lengths_Å": {"P159–Si15": 2.29, "C160–Si11": 1.93, "P159–C160": 4.15}, "stiff_vibrations_per_cm": [2350, 2373], "bonded_neighbours_Å": {"Si11": "C160 1.93, Si23 2.37, Si27 2.38, Si12 2.41", "Si15": "P159 2.29, Si31 2.35, Si27 2.37, Si16 2.42", "P159": "H174 1.42, H173 1.43, Si15 2.29", "C160": "C161 1.53, C169 1.53, C165 1.53, Si11 1.93"}, "loewdin_charges_e": {"Si11": 0.31, "Si15": 0.13, "P159": -0.02, "C160": -0.11, "mean of all atoms": 0.04}, "gap_eV": {"r²SCAN+rVV10": 1.96, "HSE06-D3(BJ)": 2.42}, "band_edges_from_the_vacuum_eV": {"r²SCAN+rVV10": {"highest_filled": -5.27, "lowest_empty": -3.31}, "HSE06-D3(BJ)": {"highest_filled": -5.53, "lowest_empty": -3.11}}, "dipole_e_Å": 0.33}]}, "structures": {"about": "Positions in Å of the reacting groups and the atoms that hold them, with the vacuum along +z. The slab is periodic in its plane, so two bonded atoms may be printed a cell apart. The minima and saddles are r²SCAN+rVV10's.", "the surface before the step": "Si11 8.42 7.68 14.94; Si12 10.82 7.68 14.99; Si15 8.43 11.54 14.92; Si16 10.82 11.54 14.98; Si23 7.79 5.76 13.76; Si27 7.77 9.61 13.79; Si31 7.79 13.47 13.76", "the surface after the step": "Si11 8.44 7.68 15.09; Si12 10.85 7.67 14.98; Si15 8.38 11.58 15.00; Si16 10.80 11.54 15.00; Si23 7.80 5.78 13.82; Si27 7.81 9.60 13.83; Si31 7.81 13.46 13.72; P159 7.55 11.87 17.11; C160 7.82 7.74 16.91; C161 7.72 6.34 17.51; H162 7.43 6.41 18.57; H163 6.96 5.73 17.01; H164 8.67 5.80 17.46; C165 8.79 8.56 17.76; H166 8.34 8.78 18.73; H167 9.71 8.01 17.94; H168 9.06 9.51 17.31; C169 6.42 8.36 16.91; H170 6.01 8.38 17.93; H171 6.42 9.39 16.54; H172 5.74 7.78 16.29; H173 6.28 12.28 16.63; H174 8.03 13.21 17.17"}, "run_times": ["relaxations with the learned potential PET-MAD and D3(BJ) (158 atoms): 51 s on 8 vCPUs (AMD EPYC).", "r²SCAN+rVV10 relaxation in our DFT code, with the learned potential PET-MAD choosing the steps, 11 runs (158 to 174 atoms): 43 to 557 s each on 16 vCPUs (AMD EPYC, Intel Xeon).", "r²SCAN+rVV10 single point in our DFT code, with a search for lower electronic states, 11 runs (158 to 174 atoms): 191 to 582 s each on 16 vCPUs (AMD EPYC, Intel Xeon, Intel Xeon 6975P-C).", "search for the step's paths with the learned potential PET-MAD and D3(BJ), 2 runs (174 atoms): 8,794 to 14,713 s each on 16 vCPUs (AMD EPYC).", "r²SCAN+rVV10 relaxation of a molecule in our DFT code, with the learned potential PET-MAD choosing the steps (16 atoms): 19 s on 8 vCPUs (AMD EPYC).", "r²SCAN+rVV10 single point of a molecule in our DFT code, with a search for lower electronic states (16 atoms): 26 s on 8 vCPUs (AMD EPYC).", "r²SCAN+rVV10 search for saddles and their ends in our DFT code, with the learned potential PET-MAD choosing the steps, 2 runs (174 atoms): 9,277 to 9,359 s each on 16 vCPUs (AMD EPYC).", "search for the lowest product with the learned potential PET-MAD and D3(BJ) (174 atoms): 672 s on 16 vCPUs (AMD EPYC).", "rev-vdW-DF2 single point of a molecule in our DFT code, with a search for lower electronic states (16 atoms): 16 s on 8 vCPUs (AMD EPYC).", "RPBE single point of a molecule in our DFT code, with a search for lower electronic states (16 atoms): 11 s on 8 vCPUs (AMD EPYC).", "HSE06-D3(BJ) single point of a molecule in our DFT code, with a search for lower electronic states (16 atoms): 23 s on 8 vCPUs (AMD EPYC).", "ωB97M-V single point of a molecule in our DFT code, with a search for lower electronic states (16 atoms): 53 s on 8 vCPUs (AMD EPYC).", "rev-vdW-DF2 single point in our DFT code, with a search for lower electronic states, 4 runs (158 to 174 atoms): 143 to 277 s each on 16 vCPUs (AMD EPYC, AMD EPYC 9755, Intel Xeon).", "RPBE single point in our DFT code, with a search for lower electronic states, 4 runs (158 to 174 atoms): 109 to 121 s each on 16 vCPUs (AMD EPYC, AMD EPYC 9755, Intel Xeon).", "HSE06-D3(BJ) single point in our DFT code, with a search for lower electronic states (158 atoms): 21 s on one H200.", "ωB97M-V single point in our DFT code, with a search for lower electronic states (158 atoms): 83 s on one H200.", "HSE06-D3(BJ) single point in our DFT code, with a search for lower electronic states, 3 runs (174 atoms): 24 to 29 s each on one H100.", "ωB97M-V single point in our DFT code, with a search for lower electronic states, 3 runs (174 atoms): 77 to 91 s each on one H100.", "r²SCAN+rVV10 force constants by finite differences in our DFT code, 4 runs (158 to 174 atoms): 1,868 to 3,891 s each on 16 vCPUs (AMD EPYC, Intel Xeon, Intel Xeon 6975P-C).", "r²SCAN+rVV10 force constants by finite differences in our DFT code (16 atoms): 229 s on 8 vCPUs (AMD EPYC)."]}